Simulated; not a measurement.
{"formula": "Na2Ba2B10O17(OH)2", "space_group": "C2", "property": "orbital make-up of the electronic states", "method": {"name": "r²SCAN, with Löwdin's projections of the states", "program": "our DFT code", "known_error": "In our tests on 61 crystals, our DFT code and VASP agreed within 0.05 eV on a centre and 1 point on a share nine times in ten, but another choice of orbitals often changes a share by 10 to 60% of itself, and typically moves a centre by 0.1 eV, or by 0.3 for an early metal's d and 0.7 for a metal's p."}, "notes": ["Our DFT code projects the states on free atoms' orbitals, made orthogonal by Löwdin's method, and our own script averages over energy, so counts and shares are approximate.", "A shell's centre is the mean energy of the middle 80% of its filled states, over all its element's atoms, and its marks are the means around their 10% and 90% points. Its count includes its share of the bonds, so a formally empty shell has one too.", "What a shell has below the lowest energy that is counted, as in the 2s bands of N, O and F, is left out, so its count can be short.", "Energies are from the valence-band top, and states are counted down to −12 eV, or −17 for Ba 5p. A shell may have gaps between its marks, so its centre is a mean and needn't be a level. Weight in a distant band can pull a mark far out, and the centre too.", "The shares of the highest filled and the lowest empty state are means over any states that are degenerate with them. Those within 0.3 eV can differ, since a flatter band nearby can outweigh that state.", "The empty d shell of Ba is projected on for the shares, and not for the counts.", "The d shell of Ba is wide enough to take in part of the neighbours' states, so its weight in the filled states can be too high.", "These states are calculated without spin–orbit coupling, which would split Ba 5p.", "The remaining notes are on the crystal's structure and ground state.", "The gap in r²SCAN is typically 20 to 30% too narrow, by our tests."], "caution": "Some of these results are doubtful; see the notes after them.", "structure": {"cell": {"a": 11.452, "b": 6.678, "c": 9.339, "beta": 93.68}, "sites": [["Na", "2a", 0, -0.0026, 0], ["Na", "2a", 0, 0.4821, 0], ["Ba", "4c", 0.1685, 0.1899, 0.3934], ["H", "4c", 0.2119, 0.8559, 0.828], ["B", "4c", 0.0325, 0.5194, 0.6735], ["B", "4c", 0.0521, 0.8854, 0.6365], ["B", "4c", 0.1173, 0.7515, 0.23], ["B", "4c", 0.1637, 0.2086, 0.7245], ["B", "4c", 0.2485, 0.2507, 0.9721], ["O", "2b", 0, 0.9582, 0.5], ["O", "4c", 0.0295, 0.9024, 0.2491], ["O", "4c", 0.066, 0.3236, 0.6517], ["O", "4c", 0.069, 0.5475, 0.2591], ["O", "4c", 0.0942, 0.6741, 0.6232], ["O", "4c", 0.1404, 0.7506, 0.0718], ["O", "4c", 0.1501, 0.2236, 0.8834], ["O", "4c", 0.1588, 0.001, 0.6759], ["O", "4c", 0.2257, 0.7962, 0.3131], ["O", "4c", 0.2285, 0.2788, 0.1146]], "relaxed_in": "r²SCAN", "starting_structure": "a measured one from the Crystallography Open Database"}, "values": {"filled_shells": {"Ba 5p": {"electrons_per_atom": 5.9, "centre_eV": -10.3, "lower_mark_eV": -10.5, "upper_mark_eV": -8.4}, "H 1s": {"electrons_per_atom": 0.4, "centre_eV": -7.4, "lower_mark_eV": -9.1, "upper_mark_eV": -3.9}, "B 2p": {"electrons_per_atom": 1.1, "centre_eV": -5.51, "lower_mark_eV": -8.0, "upper_mark_eV": -2.7}, "O 2p": {"electrons_per_atom": 5.0, "centre_eV": -3.32, "lower_mark_eV": -7.7, "upper_mark_eV": -0.9}}, "shares_within_0.3_eV_of_the_valence_band_top_percent": {"O 2p": 96, "Ba 5d": 1, "B 2p": 1, "the rest": 2}, "shares_within_0.3_eV_of_the_conduction_band_bottom_percent": {"O 2p": 6, "Ba 5d": 4, "B 2p": 3, "H 1s": 2, "the rest": 85}, "shares_of_the_highest_filled_state_percent": {"O 2p": 97, "B 2p": 1, "Ba 5d": 1, "the rest": 1}, "shares_of_the_lowest_empty_state_percent": {"O 2p": 4, "Ba 5d": 3, "B 2p": 2, "H 1s": 2, "the rest": 89}}, "ground_state": {"method": "r²SCAN", "program": "our DFT code", "energy_above_hull_meV_per_atom": 0, "magnetic_order": "none"}, "notes_on_the_results": {"notes": ["The highest energy at which Ba 5p holds most of the states is −10.14 eV, and the next band begins 0.95 eV above that.", "The rest of the states lies in shells that aren't named, such as most elements' outer s, or in no orbital, as between the atoms. At the conduction-band bottom it is so large that the named shells are a poor description. Most metals' empty p shells aren't projected on, so their neighbours' counts and shares take in part of that weight."]}, "run_times": {"this_property": ["Our DFT code, r²SCAN single point with density of states, 2 runs (35 atoms, 75 k-points, 600-point k-mesh for the density of states): 2.0 to 2.3 min each on 16 vCPUs (AMD EPYC).", "Of these, the runs added for the analysis of the shells (methods run: r²SCAN) used 36 vCPU-minutes.", "Of these, the runs added for the analysis of the band edges (methods run: r²SCAN) used 33 vCPU-minutes.", "A calculation may also rest on runs that weren't added for it."]}}